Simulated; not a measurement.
{"formula": "RbNaPaBr6", "space_group": "P-31c", "property": "relaxed structure and formation energy", "method": {"name": "r²SCAN+rVV10", "program": "dft", "known_error": "On compounds of Pa to Cm in our tests, with or without rVV10, it missed over 50 measured formation enthalpies by 0.07 to 0.08 eV per atom and 147 volumes by 2.2% on average. Its competing phases and elements may have used any of our builds. Put on one zero, their energies agreed within 0.13 meV per atom in nine of ten, but about one magnetic run in fifty ended in another state."}, "notes": ["A learned potential took the relaxation's first steps, and DFT finished it. No distortion of lower symmetry was looked for, except any that an order of spins or orbitals brings, so the crystal may be unstable against one.", "The values with spin–orbit coupling rest on a further run, with no atom moved and the spins started along c. All the others leave it out. With Pa to Cm we haven't tested the coupling's effect on the formation energy against measurement, and it can differ much between functionals and between programs.", "The hull is built from a list of measured and predicted phases of these elements, in the same method. Most of those were relaxed by a learned potential and then loosely by DFT, which in a few left the potential's cell as it was.", "In our tests the cohesive energies of Th to Cm missed by up to 1 eV per atom.", "Our list of phases has no other structure of this formula, so none was compared.", "Few compounds of Pa have been made, so a missing competing phase is likelier than usual.", "A partly filled 5f shell has several states in r²SCAN, and a calculation can end in one that is up to 0.1 eV per atom above the lowest, with another gap and another ranking of the magnetic orders.", "The moments on protactinium are the spins alone, without the orbital moment, which opposes the spin and is usually as large or larger. The real moments on protactinium, and their order, may be quite different, or they may vanish.", "Protactinium has no stable isotope, so this crystal is radioactive.", "With spin–orbit coupling a gap in r²SCAN+rVV10 is usually too narrow, so it needn't be nearer the real one than the gap without.", "r²SCAN+rVV10 can choose the wrong magnetic order, or give one to a crystal that really has none."], "caution": "Some of these results are doubtful; see the notes after them.", "structure": {"cell": {"a": 7.472, "c": 14.128}, "sites": [["Rb", "2b", 0, 0, 0], ["Na", "2c", "1/3", "2/3", 0.25], ["Pa", "2d", "2/3", "1/3", 0.25], ["Br", "12i", 0.0131, 0.378, 0.6343]], "relaxed_in": "r²SCAN+rVV10", "before_relaxation": {"source": "a calculated one from the Alexandria database", "space_group": "P-31c", "cell": {"a": 7.613, "c": 15.106}, "sites": [["Rb", "2b", 0, 0, 0], ["Na", "2c", "1/3", "2/3", 0.25], ["Pa", "2d", "2/3", "1/3", 0.25], ["Br", "12i", 0.0201, 0.3767, 0.642]]}}, "values": {"formation_energy_eV_per_atom": -1.797, "energy_above_hull_meV_per_atom": 25, "cohesive_energy_eV_per_atom": 3.77, "band_gap_eV": 1.27, "gap_is_direct": true, "least_direct_gap_eV": 1.27, "density_g_per_cm3": 3.98, "volume_Å3_per_atom": 37.96, "magnetic_order": "ferromagnetic", "kind_of_order_is_decided_in_this_method": false, "net_moment_μB_per_formula_unit": 1.0, "formation_energy_with_spin_orbit_eV_per_atom": -1.793, "band_gap_with_spin_orbit_eV": 1.02, "dimensions_of_bonding": 3, "is_polar": false, "nearest_neighbours_Å": {"Pa–Br": 2.81, "Na–Br": 2.94, "Rb–Br": 3.36}, "neighbours": {"Rb": "6 Br at 3.36 Å [RbBr₆ octahedron]", "Na": "6 Br at 2.94 Å [NaBr₆ octahedron, angles 80 to 97°]", "Pa": "6 Br at 2.81 Å [PaBr₆ octahedron, angles 85 to 97°]", "Br": "1 Pa at 2.81 Å, 1 Na at 2.94 Å and 1 Rb at 3.36 Å"}, "lowest_mixture_of_other_formulas": [{"formula": "Na2PaBr6", "space_group": "P-31c", "share_of_atoms": 0.5, "formation_energy_eV_per_atom": -1.747, "structure_is_by_analogy": true}, {"formula": "Rb2PaBr6", "space_group": "P2_1/c", "share_of_atoms": 0.5, "formation_energy_eV_per_atom": -1.897, "structure_is_from": "Alexandria"}], "energy_above_that_mixture_meV_per_atom": 25}, "notes_on_the_results": {"notes": ["Through its 6 Br, Na shares edges with 3 Pa. Through its 6 Br, Pa shares edges with 3 Na. That count leaves out Rb.", "The formation energy is relative to bcc Rb, bcc Na, tetragonal Pa and solid Br₂.", "The magnetic order is undecided, since the lowest states are too close to rank with confidence. The spins lie 7.5 Å or more apart and hardly couple, so they would be paramagnetic at all but the lowest temperatures.", "The band gap is direct, at Γ. Both edges of the gap belong to the majority spin. r²SCAN puts the filled 5f levels of protactinium too high and the empty ones too low, so the real gap may be much wider than r²SCAN's, as it was by 1.5 to 2 eV in our tests of three dioxides."]}, "run_times": {"relaxation_and_ground_state": ["The learned potential PET-MAD, first guess at the structure, which DFT may not use (18 atoms): 16 s on 4 vCPUs (Intel Xeon).", "r²SCAN+rVV10 single point, 4 runs (18 atoms, 18 k-points): from 13 s (light settings) to 35 s (spin-polarised) on 4 vCPUs (Intel Xeon), summing to 1.7 min.", "r²SCAN+rVV10 single point, 5 runs (spin-polarised, light settings): from 18 s (18 atoms, 32 k-points) to 47 s (36 atoms, 16 k-points) on 16 vCPUs (Intel Xeon), summing to 2.7 min.", "r²SCAN+rVV10 relaxation, 3 runs (18 atoms, spin-polarised): from 24 s (75 k-points, 2 steps) to 38 s (18 k-points, 7 steps) on 16 vCPUs (Intel Xeon), summing to 88 s.", "r²SCAN+rVV10 single point with band energies, 3 runs (18 atoms, spin-polarised): from 16 s (12 k-points, bands at 11 k-points) to 30 s (75 k-points, bands at 29 k-points) on 16 vCPUs (Intel Xeon), summing to 68 s.", "r²SCAN+rVV10+SOC single point with band energies, 2 runs (18 atoms, 12 k-points): 27 s (with a search for the band edges over many further k-points) and 73 s (bands at 11 k-points) on 16 vCPUs.", "Together these used 2.0 vCPU-hours."]}}